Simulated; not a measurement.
{"film": "MoSi2", "face": "tetragonal MoSi₂(112)", "precursor": "MoF6", "co_reactants": ["SiH3Cl"], "about": "A calculated cycle of thermal atomic layer deposition (ALD), in growth on one face of the film itself, so it says nothing of nucleation on another material. Its values are calculated, and use a measurement only where they say so. The precursor and the process may never have been tried, and volatility wasn't calculated. * marks an adsorbed species, (g) a gas and (s) a solid. Formulas show which atoms are joined, and no multiple bonds.", "caveat": "In rev-vdW-DF2's tests of this slab with Cl, CO and an adatom, a finer k-mesh than the energies' moved an energy of adsorption by up to 0.02 eV (1.8%), a wider cell (where the site was the same) by 0.03 eV (2.3%), and more held layers by 0.09 eV (7.4%), where the percentages are of those energies' mean size. Its outer atoms shift off their symmetric places, in patterns that lie within 0.02 eV a cell of one another. The film is taken to be this form of the crystal, though it may grow in another, or be amorphous.", "series": ["Thermal ALD on tetragonal MoSi₂(112) with SiH3Cl, in which the metal's precursor changes", "Thermal ALD on tetragonal MoSi₂(112) from MoF6, in which the co-reactant changes", "Thermal ALD from MoF6 and SiH3Cl, in which the film or its face changes"], "conditions": "MoF6 at 10 Pa for 2 s, then SiH3Cl at 100 Pa for 10 s, each followed by 5 s in vacuum.", "method": {"slab": "The slab was cut from the crystal at rev-vdW-DF2's lattice (a = 3.215, c = 7.867 Å), and is 8.3 Å thick, with its lowest 57% of atoms held and Si outermost. In rev-vdW-DF2 it had the lowest surface energy of 19 endings of 9 low-index faces that aren't polar, each in its smallest cell, at chemical potentials midway between those of the film's equilibria with its two neighbouring solids.", "dft": "Plane-wave PAW DFT in our DFT code. Each adsorbed fragment and each step was calculated alone on a slab about 11 to 14 Å wide. Learned potentials proposed poses and paths, and rev-vdW-DF2 gave the structures and the adsorbates' harmonic vibrations. r²SCAN+rVV10, optB88-vdW and RPBE are single points on those. optB88-vdW is close kin to rev-vdW-DF2, so their agreement shows little. RPBE has no dispersion, and can leave a molecule unbound on those structures, which acts as a false barrier to its landing, so its kinetics means little for bulky precursors.", "network": "The steps were listed by rule: the loss of each ligand, the scissions of small fragments, chosen transfers of H and of ligands, and the ways to volatile products. A step outside that list may be faster. A metal complex or silane that any of our cycles doses is taken only in the pose in which it lands, even where a step makes it on the face. Some have a form that is lower by 0.2 to about 2 eV, so such a step can be far too slow.", "rates": "Harmonic transition-state theory, on the adsorbates' own modes less a saddle's lowest, with those under 50 cm⁻¹ raised to that, and ideal gases with their full entropy. There's no tunnelling, and equivalent paths count once. Diffusion and a molecule's landing in its adsorbed state are assumed to have no barrier. An atom joins or leaves a solid, with no barrier, as a bare adatom. On a flat face a lone one usually lies well above the solid, so the last ligand may leave more easily at a real step or island. A metal atom can also do so with one of the face's O, as at a kink, and in a further run with one halogen. Either can give etching, which may or may not be real. Where DFT's layers of a compound film's own elements, or of Al or Zn, gather into islands, atoms also pass straight between those and the solids, which can speed etching as well as growth, though a step's values are a lone adatom's. Other atoms first have to leave theirs.", "simulation": "Our own mean-field rate equations, with 15 sites a nm² and nothing fitted to measurements, ran from the clean face for up to 100 cycles. Residues can go on building up for thousands, so even a growth that isn't marked as still changing may later fall, or stop. By-products never return, one with a metal, Si or B but no C or H leaves no faster than its vapour pressure in that functional allows (where it isn't also a reactant, and the calculated solids and 100 Pa of O2 can make it up; RPBE's is often many powers of ten above the others', and can give false etching), and the face keeps its structure. In a cycle, residues stay on top and block the face, and a solid that their chemical potentials favour is only noted. The precursor was also run by itself, on the steps that all its cycles on this face share, and once more with its metal's carbides, nitrides, oxides and phosphides free to grow and one atomic layer of the film within reach. Any carbon of its own can also become graphite, with no barrier, in a third such run, and in no other. In those three its own O, and its N except on a nitride, are crowded as its other fragments are. No other solid has a surface of its own, so the model can miss the growth of an oxide that ends a real window. The cycles ended sooner only where they repeated exactly, or were very slow to integrate. Any others are marked as still changing if their deposit varied by over 5% plus 0.005 atoms a nm² in the last 30, unless they swing. A swing's mean can depend on the time steps. The metal and each calculated compound of the film's two elements can grow, with no barrier to nucleation or to mixing, though a bare metal atom reaches a compound only through its pure solid, and one atomic layer of the earlier film can react in each cycle, or in the whole of a reactant's run by itself. Many windows rest on that depth. Si or B that nothing takes up stays adsorbed, so its dose limits itself by assumption. Bare foreign adatoms that are under 1e-20 a site name no solid, unless the face also holds islands of them, or bare carbon chains.", "crowding": "A fragment's binding weakens as in DFT's layers of it, or of one with the same two or more atoms other than H, and steeply beyond the densest, which a small cell can make too sharp for a large ligand. Any other, and NH3, is raised by the layer's spreading pressure times its van der Waals footprint, and if it's volatile by at most its binding. Any attraction in DFT's layers is left out, unless single atoms gather into islands. A gas with a calculated vapour pressure counts as volatile above 1e-4 Pa, a sharp switch that can itself start or stop the growth. Only this cycle's own layers lend their curves, so another cycle on this face may crowd the same fragment differently. A molecule that may lie on top of the layer takes almost no room, so one that evaporates slowly can pile up past a layer. A metal complex's saddle is raised as its reactants are, and any other by the mean of its two sides. There are no hydrogen bonds between unlike species, so NH3 and H2O are hindered too much. In 5678 of our rev-vdW-DF2 calculations of a fragment or a saddle in a layer of another, made after this rule was chosen, the mean rise was 0.52 eV, and 0.80 eV by this rule, whose mean error was 0.50 eV (77% of the rises' mean size). 40% of those layers were of O, CO, Cl or F, and 75% on pure metals. A full layer can jam, since a step's products need their whole size in it, which can give a false lack of growth. Growth can be very sensitive to those sizes: making one residue 7% smaller cut one cycle's a hundredfold, and giving fragments that differ only in H their own sizes, in place of one, moved some onsets by over 200 K, in several functionals alike. The model also assumes that H crowds only H, that bare metal atoms crowd only each other, that a co-reactant's own O, N, halogen, Si, B, Al or Zn species crowd only each other (but for O beside a halide or oxide precursor), and that all the rest crowd each other. In DFT's layers those groups do crowd each other. The assumption stands in for a real layer's defects and for reactions on top of it, so the groups' amounts can add up to more than a real face holds. One further run has a single group."}, "checks_against_measurements": ["This model missed our pass mark against published processes (70% of each outcome right, and temperatures within 50 K, better than guessing their median and 75% in order). So did an earlier version, whose cases guided its changes. It ran at its own doses, on flat faces, and is fitted to no case, but wasn't built blind to any. Growth counted, self-limited or not, at any temperature that the paper tried, unless one foreign solid stayed favoured. The figures are rev-vdW-DF2's. Its new cases are too few for a pass. Of 6 processes that grew the metal, it grew it in 3, but all of those are just old cases with one more dose. In 6 that grew an oxide or a nitride, it grew no metal, but nothing else either. For 7 precursors, its temperatures of decomposition were a mean 219 K from the published ones (42% of the absolute temperature; +162 K with its sign), or 120 K (23%; +40 K) if their carbon can become graphite, against 85 K for guessing their median. Many of the published ones are only upper bounds, and one is disputed. On the old cases, which are no test of the changes, it grew the metal in 19 of the 24 that did (RPBE in 4, and rev-vdW-DF2 in 2 if every adsorbate crowds every other), and wrongly in 3 of the 11 that didn't. It was off by 78 K (16%; +58 K) in 18 lowest reported temperatures of growth, against 47 K for guessing, and by 267 K (50%; +255 K) in 8 of decomposition, or 126 K (24%; +37 K) with graphite, against 86 K. Temperatures outside 50 to 650 °C count as those ends, and without graphite 9 of the 15 precursors didn't decompose below 650 °C. Most of the processes that grew the metal burn the ligands of Ru, Rh or Ir, and none confirms the model's growth from a chloride, or of a silicide or an aluminide.", "Against the tabulated enthalpies of 26 whole reactions of 12 precursors (halides, carbonyls and RuO₄), for each molecule of precursor, the mean absolute error was 1.57 eV (47% of the mean size) in rev-vdW-DF2, 1.59 (47%) in r²SCAN+rVV10, 1.94 (57%) in optB88-vdW and 1.76 (52%) in RPBE. Every one was too far uphill in every method, so the methods' spread doesn't show this error. VASP repeated three of them in all but RPBE, and was a further 0.05 to 0.36 eV uphill (2% to 13% of the error). In rev-vdW-DF2, 93 differences between them of over 0.3 eV (5.1 on average) were 15% off, and 95% had the right sign. So rev-vdW-DF2 missed our pass mark (0.5 eV and 15%). For 3 that burn two precursors' ligands, the mean absolute error was 5.53 eV (8.9% of the mean size) in rev-vdW-DF2, 4.46 (7.1%) in r²SCAN+rVV10, 5.67 (9.1%) in optB88-vdW and 4.88 (7.8%) in RPBE. So rev-vdW-DF2 missed our pass mark (the same).", "Against 15 barriers of small molecules on Ru, Rh, Ir and NiAl, derived from measurements (three are those of functionals that match molecular beams, one of them RPBE), the mean absolute error was 0.41 eV (46% of the mean size) in rev-vdW-DF2, 0.50 (55%) in r²SCAN+rVV10, 0.35 (39%) in optB88-vdW and 0.16 (18%) in RPBE. On average rev-vdW-DF2 put the 7 from the gas 0.56 eV (77%) too low, the 5 splittings on the surface 0.29 eV (31%) too low and the 3 recombinations 0.28 eV (22%) too high. In rev-vdW-DF2, 29 differences between them of over 0.2 eV (0.87 on average) were 58% off, and 86% had the right sign. So rev-vdW-DF2 missed our pass mark (0.2 eV and 25%, with differences under 50% off and 85% right in sign). RPBE met it. Trends between faces are barely tested. No measured case had a halogen, a precursor or a large ligand, or was on Mo or a silicide.", "Against 9 binding energies of H, O and small molecules on Ru, Rh and Ir, derived from measurements, the mean absolute error was 0.33 eV (29% of the mean size) in rev-vdW-DF2, 0.49 (43%) in r²SCAN+rVV10, 0.33 (29%) in optB88-vdW and 0.29 (25%) in RPBE. In rev-vdW-DF2, all of them were too strong. RPBE's error is mostly that of NH₃ and two alkanes, which it binds too weakly or not at all. In rev-vdW-DF2, 7 differences between them of over 0.2 eV (0.61 on average) were 25% off, and 100% had the right sign. So rev-vdW-DF2 missed our pass mark (0.2 eV and 25%, with differences under 50% off and 85% right in sign). Trends between faces are barely tested. No measured case had a halogen, a precursor or a large ligand, or was on Mo or a compound."], "this_network": {"fragments": 50, "steps": {"with a saddle": 60, "with no saddle on their lowest proposed path": 4, "with an estimated top": 4, "dropped, since a fragment of theirs falls apart by itself": 2}, "layers": 9}, "how_steps_are_given": "Each functional's list is the reaction energy and the barrier (electronic, in eV), and log10 of the rate constant per second at 200, 300 and 400 °C. All are for the bare face, and count from reactants that lie apart, so crowding changes them. A rate is the constant times each reactant's coverage, and a landing's is for one site at its dose's pressure. The bonds and the prefactor are rev-vdW-DF2's, and the prefactor goes with the electronic barrier at 300 °C. The lists of fastest steps rank only scissions, chosen transfers and desorption, and not additions or most other reverse steps, which may be faster.", "cycle": {"simulation": "rev-vdW-DF2's at 400 °C", "outcome": "self-limited growth; a dose converts or removes nearly all of the main solid within reach, so the amounts may depend on that assumed depth", "its last cycle's balance for each Mo atom, to two figures, without traces but with side reactions, which an endless supply of gas can make huge": "16 MoF6(g) + 13 SiH3Cl(g) → MoSi2(s) + 15 MoF5(g) + 0.18 MoF4(g) + 4.9 SiF4(g) + 4.9 SiCl2(g) + 0.72 SiF2(g) + 18 H2(g) + 2.7 HCl(g)", "route": "One closed route along that cycle's net flows, for one unit of MoSi2. Others run beside it, so its net reaction needn't be the balance.", "net": {"reaction": "MoF6(g) + 7 SiH3Cl(g) → MoSi2(s) + 3/2 SiF4(g) + 7/2 SiCl2(g) + 21/2 H2(g)", "electronic energy, and free energy at 200, 300 and 400 °C with each gas at 1 bar, in eV": {"rev-vdW-DF2": [-3.51, -8.02, -8.86, -9.71], "r²SCAN+rVV10": [-2.77, -7.29, -8.12, -8.97], "optB88-vdW": [-2.91, -7.43, -8.26, -9.11], "RPBE": [-2.72, -7.23, -8.07, -8.92]}, "agreement": "The functionals agree on the sign at 300 °C, where they differ by up to 0.79 eV, or 9% of its mean size.", "by_other_methods": {"about": "Enthalpy at 298 K, partly from measurement. The gases and the solid's free atoms are in each method, in Gaussians, with rev-vdW-DF2's vibrations. The atoms condense by their elements' measured enthalpies of sublimation (CRC Handbook, 2000), and a compound forms from its elements in rev-vdW-DF2. It has no spin–orbit coupling, whose lowering of a heavy atom would put deposition further downhill. No rate or simulation uses it. Against the tabulated enthalpies of 12 reductions of gaseous halides and oxides by H₂, the mean absolute error was 0.46 eV (20% of the mean size) in ωB97M-V, 0.55 (23%) in ωB97M(2) and 0.35 (15%) in CCSD(T). So ωB97M-V missed our pass mark (0.5 eV and 15%). On the 26 reactions by which the slabs' methods were checked, the mean absolute error was 0.72 eV (21% of the mean size) in ωB97M-V, 0.85 (25%) in ωB97M(2) and 0.32 (9.4%) in CCSD(T). On the 3 that burn ligands, the mean absolute error was 1.68 eV (2.7% of the mean size) in ωB97M-V, 1.68 (2.7%) in ωB97M(2) and 0.32 (2.1%) in CCSD(T) (on the 1 that gave a value). No scored case had Rh or Ir.", "enthalpy_at_25_°C_eV": {"CCSD(T)": -6.13, "ωB97M-V": -5.56, "ωB97M(2)": -4.91}}}, "doses": [{"dose": "MoF6", "sum": "MoF6(g) + 3/2 Si* → Mo(s) + 3/2 SiF4(g)", "steps": [{"step": "MoF6(g) → MoF6*", "rev-vdW-DF2": [-2.46, 0.0, 3.7, 3.7, 3.7], "r²SCAN+rVV10": [-3.16, 0.0, 3.7, 3.7, 3.7], "optB88-vdW": [-2.69, 0.0, 3.7, 3.7, 3.7], "RPBE": [-1.92, 0.0, 3.7, 3.7, 3.7]}, {"step": "MoF6* → MoF5* + F*", "rev-vdW-DF2": [-1.19, 9.2, 9.8, 10.2], "r²SCAN+rVV10": [-1.44, 0.43, 8.1, 8.9, 9.5], "optB88-vdW": [-1.14, 0.35, 9.0, 9.6, 10.1], "RPBE": [-0.88, 0.4, 8.5, 9.2, 9.7], "bonds_at_the_saddle": "Mo–F 3.31 Å", "log10_prefactor": 12.7}, {"step": "MoF5* → MoF4* + F*", "note": "In DFT further bonds parted beyond its top.", "rev-vdW-DF2": [-0.96, 0.16, 10.9, 11.2, 11.4], "r²SCAN+rVV10": [-0.97, 0.27, 9.8, 10.3, 10.6], "optB88-vdW": [-0.94, 0.16, 10.9, 11.2, 11.4], "RPBE": [-1.08, 0.19, 10.5, 10.9, 11.1], "bonds_at_the_saddle": "Mo–F 2.96 Å", "log10_prefactor": 12.6}, {"step": "MoF4* → MoF3* + F*", "rev-vdW-DF2": [-1.14, 0.09, 11.4, 11.6, 11.7], "r²SCAN+rVV10": [-0.86, 0.23, 9.9, 10.3, 10.6], "optB88-vdW": [-1.03, 0.1, 11.3, 11.5, 11.6], "RPBE": [-1.03, 0.24, 9.8, 10.3, 10.6], "bonds_at_the_saddle": "Mo–F 2.27 Å", "log10_prefactor": 12.3}, {"step": "MoF3* → MoF2* + F*", "note": "In DFT further bonds parted beyond its top.", "rev-vdW-DF2": [-0.35, 0.06, 12.3, 12.5, 12.5], "r²SCAN+rVV10": [-0.31, 0.1, 12.0, 12.1, 12.3], "optB88-vdW": [-0.5, 0.04, 12.5, 12.6, 12.7], "RPBE": [-0.39, 0.02, 12.8, 12.8, 12.8], "bonds_at_the_saddle": "Mo–F 2.65 Å", "log10_prefactor": 13.0}, {"step": "MoF2* → MoF* + F*", "note": "Its lowest proposed path had no saddle. Any further barrier is the height of a pose on that path over the lowest one.", "rev-vdW-DF2": [-2.16, 0.0, 13.0, 13.1, 13.1], "r²SCAN+rVV10": [-2.35, 0.0, 13.0, 13.1, 13.1], "optB88-vdW": [-2.0, 0.0, 13.0, 13.1, 13.1], "RPBE": [-2.42, 0.0, 13.0, 13.1, 13.1], "log10_prefactor": 13.1}, {"step": "MoF* → Mo* + F*", "rev-vdW-DF2": [0.08, 0.64, 5.5, 6.7, 7.5], "r²SCAN+rVV10": [0.02, 0.63, 5.7, 6.8, 7.6], "optB88-vdW": [0.08, 0.65, 5.4, 6.6, 7.4], "RPBE": [0.11, 0.72, 4.7, 6.0, 6.9], "bonds_at_the_saddle": "Mo–F 2.05 Å", "log10_prefactor": 12.3}, {"step": "Si* + F* → SiF*", "times": "3/2", "rev-vdW-DF2": [0.63, 1.27, -0.7, 1.7, 3.3], "r²SCAN+rVV10": [0.6, 1.49, -3.0, -0.2, 1.7], "optB88-vdW": [0.64, 1.28, -0.7, 1.7, 3.3], "RPBE": [0.65, 1.35, -1.5, 1.0, 2.8], "bonds_at_the_saddle": "F–Si 1.80 Å", "log10_prefactor": 12.9}, {"step": "SiF* + F* → SiF2*", "times": "3/2", "rev-vdW-DF2": [0.12, 0.74, 4.3, 5.7, 6.7], "r²SCAN+rVV10": [0.14, 0.79, 3.8, 5.3, 6.3], "optB88-vdW": [0.02, 0.74, 4.4, 5.7, 6.7], "RPBE": [0.19, 0.9, 2.6, 4.3, 5.5], "bonds_at_the_saddle": "Si–F 1.75 Å", "log10_prefactor": 12.2}, {"step": "SiF2* + F* → SiF3*", "times": "3/2", "rev-vdW-DF2": [-0.02, 0.38, 8.6, 9.3, 9.8], "r²SCAN+rVV10": [0.03, 0.45, 7.8, 8.6, 9.2], "optB88-vdW": [-0.07, 0.41, 8.2, 9.0, 9.5], "RPBE": [-0.19, 0.46, 7.7, 8.6, 9.2], "bonds_at_the_saddle": "F–Si 2.03 Å", "log10_prefactor": 12.6}, {"step": "SiF3* + F* → SiF4*", "times": "3/2", "note": "Its top is the highest of several saddles.", "rev-vdW-DF2": [0.97, 1.8, -6.9, -3.6, -1.3], "r²SCAN+rVV10": [1.02, 1.93, -8.3, -4.7, -2.2], "optB88-vdW": [0.98, 1.78, -6.8, -3.5, -1.1], "RPBE": [0.93, 2.09, -10.0, -6.1, -3.4], "bonds_at_the_saddle": "Si–F 1.79 Å", "log10_prefactor": 12.2}, {"step": "SiF4* → SiF4(g)", "times": "3/2", "rev-vdW-DF2": [0.22, 0.22, 13.0, 13.1, 13.1], "r²SCAN+rVV10": [0.26, 0.26, 12.5, 12.8, 13.0], "optB88-vdW": [0.29, 0.29, 12.3, 12.6, 12.8], "RPBE": [-0.08, 0.0, 13.0, 13.1, 13.1], "log10_prefactor": 15.0}, {"step": "Mo* → Mo(s)", "reaction_energy_eV": {"rev-vdW-DF2": -0.7, "r²SCAN+rVV10": -0.64, "optB88-vdW": -0.71, "RPBE": -0.48}}]}, {"dose": "SiH3Cl", "sum": "Mo(s) + 7 SiH3Cl(g) → MoSi2(s) + 7/2 SiCl2(g) + 21/2 H2(g) + 3/2 Si*", "steps": [{"step": "SiH3Cl(g) → SiH3Cl*", "times": "7", "rev-vdW-DF2": [-0.34, 0.0, 5.0, 5.0, 4.9], "r²SCAN+rVV10": [-0.35, 0.0, 5.0, 5.0, 4.9], "optB88-vdW": [-0.4, 0.0, 5.0, 5.0, 4.9], "RPBE": [0.14, 0.14, 1.0, 1.5, 1.9]}, {"step": "SiH3Cl* → SiH2Cl* + H*", "times": "7", "rev-vdW-DF2": [-1.08, 8.6, 9.1, 9.4], "r²SCAN+rVV10": [-1.24, 0.36, 8.3, 8.8, 9.2], "optB88-vdW": [-1.08, 0.41, 7.7, 8.3, 8.8], "RPBE": [-1.09, 0.34, 8.5, 8.9, 9.3], "bonds_at_the_saddle": "Si–H 1.61 Å", "log10_prefactor": 12.0}, {"step": "SiH2Cl* → SiHCl* + H*", "times": "7", "note": "Its lowest proposed path had no saddle. Any further barrier is the height of a pose on that path over the lowest one.", "rev-vdW-DF2": [-0.34, 0.4, 7.8, 8.5, 9.0], "r²SCAN+rVV10": [-0.44, 0.35, 8.2, 8.9, 9.3], "optB88-vdW": [-0.26, 0.5, 6.6, 7.5, 8.2], "RPBE": [-0.21, 0.6, 5.6, 6.7, 7.5], "log10_prefactor": 12.0}, {"step": "SiHCl* → SiH* + Cl*", "times": "7/2", "rev-vdW-DF2": [0.25, 9.8, 10.3, 10.6], "r²SCAN+rVV10": [-0.39, 0.34, 8.9, 9.5, 9.9], "optB88-vdW": [-0.25, 0.28, 9.5, 10.0, 10.4], "RPBE": [-0.37, 0.28, 9.5, 10.0, 10.4], "bonds_at_the_saddle": "Si–Cl 2.28 Å", "log10_prefactor": 12.5}, {"step": "SiHCl* → SiCl* + H*", "times": "7/2", "rev-vdW-DF2": [-0.14, 0.6, 6.9, 7.9, 8.7], "r²SCAN+rVV10": [-0.18, 0.69, 5.9, 7.1, 8.0], "optB88-vdW": [-0.06, 0.65, 6.3, 7.5, 8.3], "RPBE": [-0.19, 0.63, 6.5, 7.6, 8.4], "bonds_at_the_saddle": "Si–H 1.98 Å", "log10_prefactor": 13.2}, {"step": "SiCl* + Cl* → SiCl2*", "times": "7/2", "rev-vdW-DF2": [0.26, 0.56, 6.3, 7.3, 8.1], "r²SCAN+rVV10": [0.31, 0.68, 5.0, 6.3, 7.1], "optB88-vdW": [0.18, 0.5, 6.9, 7.8, 8.5], "RPBE": [0.37, 0.69, 4.9, 6.2, 7.1], "bonds_at_the_saddle": "Cl–Si 2.32 Å", "log10_prefactor": 12.2}, {"step": "SiCl2* → SiCl2(g)", "times": "7/2", "rev-vdW-DF2": [2.14, 2.14, -4.7, -1.0, 1.7], "r²SCAN+rVV10": [2.51, 2.51, -8.7, -4.2, -1.1], "optB88-vdW": [2.11, 2.11, -4.4, -0.7, 1.8], "RPBE": [1.42, 1.42, 3.0, 5.4, 7.0], "log10_prefactor": 17.9}, {"step": "SiH* → Si* + H*", "times": "7/2", "rev-vdW-DF2": [-0.4, 0.44, 8.8, 9.6, 10.1], "r²SCAN+rVV10": [-0.34, 0.53, 7.9, 8.8, 9.5], "optB88-vdW": [-0.42, 0.46, 8.6, 9.4, 10.0], "RPBE": [-0.44, 0.44, 8.8, 9.6, 10.1], "bonds_at_the_saddle": "Si–H 1.57 Å", "log10_prefactor": 13.4}, {"step": "3 Mo(s) + Si* → Mo3Si(s)", "times": "1/3", "reaction_energy_eV": {"rev-vdW-DF2": -1.25, "r²SCAN+rVV10": -1.47, "optB88-vdW": -1.17, "RPBE": -1.26}}, {"step": "1/5 Mo3Si(s) + Si* → 3/5 MoSi2(s)", "times": "5/3", "reaction_energy_eV": {"rev-vdW-DF2": -0.61, "r²SCAN+rVV10": -0.72, "optB88-vdW": -0.56, "RPBE": -0.61}}, {"step": "2 H* → H2*", "times": "21/2", "rev-vdW-DF2": [0.98, 1.68, -3.9, -0.9, 1.2], "r²SCAN+rVV10": [1.19, 1.86, -5.8, -2.5, -0.1], "optB88-vdW": [1.0, 1.76, -4.7, -1.6, 0.6], "RPBE": [0.97, 1.75, -4.6, -1.5, 0.7], "bonds_at_the_saddle": "H–H 0.95 Å", "log10_prefactor": 13.8}, {"step": "H2* → H2(g)", "times": "21/2", "rev-vdW-DF2": [0.06, 0.06, 11.5, 11.4, 11.4], "r²SCAN+rVV10": [0.06, 0.06, 11.5, 11.5, 11.4], "optB88-vdW": [0.08, 0.08, 11.3, 11.3, 11.2], "RPBE": [-0.02, 0.0, 12.3, 12.1, 12.0], "log10_prefactor": 12.0}]}]}, "competing_reactions": {"fastest_steps_of_each_reactant_and_ligand": {"MoF6*": [{"step": "MoF6* → MoF5* + F*", "values": "as above"}, {"step": "MoF6* + SiH3* → MoF5* + SiH3F*", "note": "Its top is the highest of several saddles.", "rev-vdW-DF2": [-0.08, -5.0, -2.0, 0.1], "r²SCAN+rVV10": [-0.17, 1.85, -7.5, -4.1, -1.7], "optB88-vdW": [-0.03, 1.62, -5.0, -2.1, 0.1], "RPBE": [0.28, 1.68, -5.7, -2.6, -0.4], "bonds_at_the_saddle": "Mo–F 2.19 Å, F–Si 1.79 Å", "log10_prefactor": 12.2}, {"step": "MoF6* → MoF6(g)", "rev-vdW-DF2": [2.46, 2.46, -10.7, -6.3, -3.2], "r²SCAN+rVV10": [3.16, 3.16, -18.1, -12.4, -8.4], "optB88-vdW": [2.69, 2.69, -13.1, -8.3, -4.9], "RPBE": [1.92, 1.92, -4.9, -1.5, 0.8], "log10_prefactor": 15.3}], "SiH3Cl*": [{"step": "SiH3Cl* → SiH3Cl(g)", "rev-vdW-DF2": [0.34, 0.34, 11.9, 12.3, 12.6], "r²SCAN+rVV10": [0.35, 0.35, 11.8, 12.2, 12.5], "optB88-vdW": [0.4, 0.4, 11.3, 11.8, 12.1], "RPBE": [-0.14, 0.0, 13.0, 13.1, 13.1], "log10_prefactor": 15.3}, {"step": "SiH3Cl* → SiH2Cl* + H*", "values": "as above"}, {"step": "SiH3Cl* → SiH3* + Cl*", "rev-vdW-DF2": [-1.19, 0.34, 7.9, 8.5, 8.9], "r²SCAN+rVV10": [-1.32, 0.41, 7.2, 7.9, 8.4], "optB88-vdW": [-1.19, 0.41, 7.2, 7.9, 8.4], "RPBE": [-1.22, 0.52, 6.0, 6.9, 7.6], "bonds_at_the_saddle": "Si–Cl 2.28 Å", "log10_prefactor": 11.5}]}, "the_precursor_alone": {"about": "One dose and purge of the precursor on the clean face at 400 °C, in rev-vdW-DF2's simulation.", "gases_given_off_less_taken_up_per_nm2": {"MoF6(g)": -42, "MoF5(g)": 38, "SiF4(g)": 10, "MoF4(g)": 0.79}, "left_on_each_nm2": {"F*": 19}, "one_of_its_routes": "MoF6(g) → MoF5(g) + F*", "steps": [{"step": "MoF6(g) → MoF6*", "values": "as above"}, {"step": "MoF6* → MoF5* + F*", "values": "as above"}, {"step": "MoF5* → MoF5(g)", "rev-vdW-DF2": [2.75, 2.75, -10.2, -5.3, -1.9], "r²SCAN+rVV10": [3.41, 3.41, -17.3, -11.1, -6.8], "optB88-vdW": [2.87, 2.87, -11.5, -6.4, -2.8], "RPBE": [1.73, 1.73, 0.6, 3.7, 5.8], "log10_prefactor": 18.9}]}, "by_thermodynamics": {"about": "Each reactant's most favourable overall reaction by itself or with the film, whatever its rate, among the calculated solids and this network's gases, by rev-vdW-DF2's free energy at 300 °C.", "MoF6": {"reaction": "3/2 MoSi2(s) + MoF6(g) → 1/2 Mo5Si3(s) + 3/2 SiF4(g)", "electronic energy, and free energy at 200, 300 and 400 °C with each gas at 1 bar, in eV": {"rev-vdW-DF2": [-5.4, -5.75, -5.83, -5.9], "r²SCAN+rVV10": [-5.92, -6.27, -6.35, -6.42], "optB88-vdW": [-5.6, -5.95, -6.03, -6.1], "RPBE": [-5.25, -5.61, -5.68, -5.76]}, "agreement": "The functionals agree on the sign at 300 °C, where they differ by up to 0.67 eV, or 11% of its mean size."}, "SiH3Cl": {"reaction": "SiH3Cl(g) → 3/4 Si(s) + 1/4 SiCl4(g) + 3/2 H2(g)", "electronic energy, and free energy at 200, 300 and 400 °C with each gas at 1 bar, in eV": {"rev-vdW-DF2": [-0.21, -0.53, -0.59, -0.65], "r²SCAN+rVV10": [-0.18, -0.5, -0.56, -0.62], "optB88-vdW": [-0.17, -0.5, -0.56, -0.62], "RPBE": [-0.01, -0.39, -0.45]}}}, "decomposition_in_the_gas": {"method": "Single points in Gaussian bases in our DFT code, on PBE0-D3(BJ) structures, for the single steps that a search with the learned potential OrbMol-v2 found likeliest. Saddles have transition-state theory's rates, and bonds that break without one a ceiling, from rejoining at every collision. The rates are for 10 Pa of the vapour in 100 Pa of N2, and are forward ones alone, so less is lost where the products rejoin. Surfaces, chains and routes of several steps aren't counted, and can be far faster. Against 5 measured rates of silanes' and aluminium alkyls' eliminations at high pressure, the rates were off by a mean factor of 18.1 in ωB97M-V, 19.8 in PBE0-D3(BJ) and 86.0 in r²SCAN-D4. As free-energy barriers, in ωB97M-V, 8 differences between them of over 0.2 eV (0.68 on average) were 29% off, and 100% had the right sign. So ωB97M-V missed our pass mark (tenfold, with differences under 50% off and 85% right in sign). No transition metal's rate was checked, nor the slowing at low pressure. These rates aren't in the simulation.", "MoF6": {"fastest_at_400_°C": "MoF6 → MoF5 + F", "log10 of a ceiling on the calculated channels' forward rate per second at 200, 300 and 400 °C": {"ωB97M-V": [-19.4, -12.8, -8.2], "PBE0-D3(BJ)": [-20.0, -13.2, -8.6], "r²SCAN-D4": [-26.0, -18.2, -12.8], "ωB97M(2)": [-21.4, -14.5, -9.6], "CCSD(T)": [-19.9, -13.2, -8.6]}}, "SiH3Cl": {"fastest_at_400_°C": "SiH3Cl → SiHCl + H2", "log10 of the calculated channels' forward rate per second at 200, 300 and 400 °C": {"ωB97M-V": [-16.1, -11.2, -7.7], "PBE0-D3(BJ)": [-14.9, -10.2, -6.9], "r²SCAN-D4": [-14.4, -9.8, -6.6], "ωB97M(2)": [-17.2, -12.1, -8.5], "CCSD(T)": [-16.5, -11.5, -8.0]}}}}, "simulated_growth": {"about": "Simulated every 25 °C. Growth is the metal's atoms a nm² in the last cycle, and counts from 0.15. It's unlimited, as in chemical vapour deposition, if it's over 30 or if a dose of the precursor by itself still deposits over a quarter as much after 200 to 1,900 s of it, on the shared steps, which lack any traps or routes that this cycle's add. That deposit may then still be changing, by tenfold or more. What one reactant deposits otherwise is named at about that share, and etching is a net loss of the metal. Such rates assume an endless supply of gas. Self-limited growth needn't be saturated, since the cycle may clear the residues that stop a reactant by itself. A window is where growth is self-limited, the metal's share of the deposit is within 9 at.% of the film's, the precursor doesn't go on depositing with its residues, and no foreign solid is named. One is named only if it's favoured at the end of every dose (in unlimited growth, of the precursor's), among the elements and the incomplete set of compounds, nearly all binary, that were calculated. The face also has to hold over one atom a nm² of each of its foreign elements, even if only in whole ligands, so a solid may be favoured within a window too. Of several, the one that gains most for each of its atoms is named, though another may be more stable. Where the cycles swing, and no solid passes that test in all of them, one that passes it in over half of them is named. All four functionals put every checked deposition from a halide, a carbonyl or RuO4 too far uphill, by about half of its enthalpy's mean size, so a lack of growth, or etching, may be false even where they agree.", "doubt": "In rev-vdW-DF2 at 400 °C a dose converts or removes nearly all of the main solid in the one layer within reach, so with a deeper reach it might go on. Near or below the simulated amounts of F* and Si*, DFT's layers rebuild the face or react, so their saturation is unsure, and a real face may go on reacting. Whether rev-vdW-DF2 has a window rests on which adsorbates are assumed to crowd each other.", "rev-vdW-DF2": {"outcomes": {"50 to 325 °C": "no growth of MoSi2", "350 to 375 °C": "self-limited growth, off the film's composition", "400 to 650 °C": "self-limited growth; a dose converts or removes nearly all of the main solid within reach, so the amounts may depend on that assumed depth"}, "°C": [100, 150, 200, 250, 300, 350, 400], "Mo in a cycle": [0, -0.0084, 0, -0.011, -0.043, 0.37, 4.4], "Si in a cycle": [0, 0, 0, -0.021, -0.087, 0.12, 8.8], "Mo from the precursor alone": [0, 0, 0, 0, 0, 0, 0], "still_changing_in_the_last_cycle": "150 to 175 °C", "at_325_°C_where_the_cycles_give_no_growth": {"left_on_each_nm2": {"F*": 15, "MoCl3*": 2.0, "MoCl2*": 0.87, "H*": 0.7}, "most_limiting_step": "Cl* + H* → HCl*, in the dose and purge of SiH3Cl. Its barrier on the bare face is 1.96 eV. Made ten times faster both ways, it raises the growth a few cycles later from 0.059 to 1.9, the most of 39 tried that pile up no residue. Over the last 20 of 200 more cycles the mean growth is 1.8 with that haste, and 0.059 without."}}, "r²SCAN+rVV10": {"outcomes": {"50 to 250 °C": "no growth of MoSi2, with solid MoF3 favoured", "275 to 400 °C": "no growth of MoSi2", "425 to 450 °C": "self-limited growth, off the film's composition", "475 °C": "self-limited growth, off the film's composition; a dose converts or removes nearly all of the main solid within reach, so the amounts may depend on that assumed depth", "500 to 650 °C": "self-limited growth; a dose converts or removes nearly all of the main solid within reach, so the amounts may depend on that assumed depth"}, "°C": [100, 150, 200, 250, 300, 350, 400], "Mo in a cycle": [0, -0.0098, 0, 0, -0.02, -0.075, 0.083], "Si in a cycle": [0, 0, 0, -0.0056, -0.039, -0.15, 0.028], "Mo from the precursor alone": [0, 0, 0, 0, 0, 0, 0], "still_changing_in_the_last_cycle": "150 °C", "at_400_°C_where_the_cycles_give_no_growth": {"left_on_each_nm2": {"F*": 15, "MoCl2*": 2.6, "H*": 0.59, "MoCl*": 0.57}, "most_limiting_step": "SiH3Cl* → SiH2Cl* + H*, in the dose and purge of SiH3Cl. Its barrier on the bare face is 0.36 eV. Made ten times faster both ways, it raises the growth a few cycles later from 0.083 to 1.4, the most of 32 tried that pile up no residue. Over the last 20 of 200 more cycles the mean growth is 1.4 with that haste, and 0.083 without."}}, "optB88-vdW": {"outcomes": {"50 to 350 °C": "no growth of MoSi2", "375 to 400 °C": "self-limited growth, off the film's composition", "425 to 650 °C": "self-limited growth; a dose converts or removes nearly all of the main solid within reach, so the amounts may depend on that assumed depth"}, "°C": [100, 150, 200, 250, 300, 350, 400], "Mo in a cycle": [0, -0.0081, 0, -0.0071, -0.043, 0.016, 0.76], "Si in a cycle": [-0.02, -0.017, 0, -0.016, -0.086, 0.0052, 0.24], "Mo from the precursor alone": [0, 0, 0, 0, 0, 0, 0], "still_changing_in_the_last_cycle": "100 and 150 to 200 °C", "at_350_°C_where_the_cycles_give_no_growth": {"left_on_each_nm2": {"F*": 15, "MoCl3*": 1.4, "MoCl2*": 0.98, "MoCl*": 0.91}, "most_limiting_step": "Cl* + H* → HCl*, in the dose and purge of SiH3Cl. Its barrier on the bare face is 2.05 eV. Made ten times faster both ways, it raises the growth a few cycles later from 0.016 to 1.3, the most of 39 tried that pile up no residue. Over the last 20 of 200 more cycles the mean growth is 1.3 with that haste, and 0.016 without."}}, "RPBE": {"outcomes": {"50 to 275 °C": "no growth of MoSi2", "300 to 375 °C": "no growth of MoSi2, with solid MoF3 favoured", "400 to 425 °C": "no growth of MoSi2", "450 to 650 °C": "etching; a dose converts or removes nearly all of the main solid within reach, so the amounts may depend on that assumed depth"}, "°C": [100, 150, 200, 250, 300, 350, 400], "Mo in a cycle": [0, 0, -0.0064, -0.023, 0, 0, 0], "Si in a cycle": [-0.024, -0.045, -0.014, -0.046, 0, -0.0057, -0.061], "Mo from the precursor alone": [0, 0, 0, 0, 0, 0, 0], "still_changing_in_the_last_cycle": "100, 200, 250 to 275 and 425 °C", "where_the_film_loses_almost_only_Si,_which_can't_last": "75, 125 to 150 and 375 to 400 °C", "where_the_layer_swings_from_cycle_to_cycle_so_that_the_last_ones'_mean_is_given": "475 °C", "at_400_°C_where_the_cycles_give_no_growth": {"left_on_each_nm2": {"F*": 16, "MoCl*": 5.3}}}, "rev-vdW-DF2, if every adsorbate crowds every other": {"50 to 275 °C": "no growth of MoSi2", "300 to 350 °C": "no growth of MoSi2, with solid MoF3 favoured", "375 °C": "no growth of MoSi2", "400 °C": "no growth of MoSi2, with solid MoF3 favoured", "425 °C": "no growth of MoSi2", "450 to 475 °C": "self-limited growth", "500 to 625 °C": "no growth of MoSi2", "650 °C": "self-limited growth; a dose converts or removes nearly all of the main solid within reach, so the amounts may depend on that assumed depth"}, "rev-vdW-DF2, if a metal atom can join or leave the film with one halogen, as at a kink": {"50 to 325 °C": "no growth of MoSi2", "350 to 375 °C": "self-limited growth, off the film's composition", "400 to 650 °C": "self-limited growth; a dose converts or removes nearly all of the main solid within reach, so the amounts may depend on that assumed depth"}}, "one_simulated_cycle": {"about": "Cycle 100 of rev-vdW-DF2's simulation at 400 °C, on each nm². Only the largest amounts are given.", "doses": [{"dose": "MoF6", "gases_given_off_less_taken_up": {"MoF6(g)": -71, "MoF5(g)": 66, "SiF4(g)": 19, "MoF4(g)": 0.78, "HF(g)": 0.091, "SiF2(g)": 0.056}, "left_after_its_purge": {"F*": 19}, "change_in_solids": {"Mo(s)": 9.4, "MoSi2(s)": -5.0}}, {"dose": "SiH3Cl", "gases_given_off_less_taken_up": {"H2(g)": 77, "SiH3Cl(g)": -56, "SiCl2(g)": 22, "HCl(g)": 12, "SiF2(g)": 3.1, "SiF4(g)": 2.9, "SiHF3(g)": 0.073}, "left_after_its_purge": {"Si*": 8.8, "F*": 0.35, "H*": 0.099}, "change_in_solids": {"MoSi2(s)": 9.4, "Mo(s)": -9.4}}]}, "simulated_window_up_to_400_°C": {"rev-vdW-DF2": "400 °C", "r²SCAN+rVV10": "none", "optB88-vdW": "none", "RPBE": "none", "agreement": "The functionals disagree on whether there is one.", "rev-vdW-DF2, if every adsorbate crowds every other": "none", "rev-vdW-DF2, if a metal atom can join or leave the film with one halogen, as at a kink": "400 °C", "caveat": "Within rev-vdW-DF2's window, a long dose of the precursor by itself favours solid MoF3. It might go on decomposing on that solid, which the model can't show, so a real window may end far lower.", "self-limited growth, without the window's other conditions": {"rev-vdW-DF2": "350 to 400 °C", "r²SCAN+rVV10": "none", "optB88-vdW": "375 to 400 °C", "RPBE": "none"}}}